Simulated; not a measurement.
{"material": "P4/mbm Nb₃B₂(100) on P4/nmm ZrS(001)", "family": "joints between two conductors", "design": {"substrate": "ZrS", "film": "Nb3B2", "fit": 1}, "method": "One abrupt interface between two stoichiometric slabs in vacuum, at 0 K, with the film strained to the substrate. Indices are on the axes of each space group's standard setting. Each crystal was relaxed beforehand in r²SCAN+rVV10 in VASP. The learned potential PET-MAD ranked its faces and endings, and with D3 chose the arrangement, and but for magnetic metals and some other magnets set the film's thinning and inner displacements and each slab's far face, which DFT holds as they are. r²SCAN+rVV10 in our DFT code (PAW, 480 eV, dipole correction) relaxed up to 6 Å on each side of the interface, and the same atoms of each slab alone, for up to three pairs of endings. The values are those of the pair with the highest work of separation less the cost of its two cuts, which is the potential's less what the bare slabs gain in DFT.", "check_against_measurements": {"summary": "The works were compared with published values for 30 pairs. The 6 pairs of solid elements, whose values rest on estimated surface energies, were 0.27 J/m² off (root mean square), but the 24 of a metal on a carbide, nitride or boride, mostly measured as liquid drops and then raised by 28% (the median by which the solid metals' calculated surface energies exceed their liquids' measured surface tensions), were 1.3 J/m² too high on average, and their differences hardly beat predicting none (1.15 against 1.26 J/m²). The work functions of 41 faces, nearly all of elements, were 0.31 eV off, and 0.11 eV too low on average. Works between other compounds, and the distance, are unchecked. About a fifth of the library was added after this comparison: most of its magnets, ordered alloys and semimetals, every crystal of over 24 atoms, and those with Pr, Nd or a noble gas.", "properties": {"work of separation": {"bar": "missed, with an error in a change of 1.18 J/m², against a bar of 0.45 and 1.44 for predicting no change", "least_change_taken_as_resolved": "1.45 J/m²"}, "contact potential": {"bar": "missed, with an error in a change of 0.41 eV, against a bar of 0.30 and 0.82 for predicting no change", "least_change_taken_as_resolved": "0.45 eV"}}}, "warnings": ["Nothing tests how far the two crystals would react in time, or whether this interface could be grown. Other faces, endings or oxygen contents can give very different values."], "caution": "Some of these results are doubtful; see the notes after them.", "substrate": {"formula": "ZrS", "space_group": "P4/nmm", "lattice_lengths_A": [3.592, 3.592, 5.526], "face": "(001)", "cells_in_the_ending": 1, "outer_planes_before_relaxing": "S, Zr at 0.6 Å, Zr at 2.7 Å", "on_the_relaxed_bare_face": "each element's outermost atom lies at a depth of 0.0 Å for S and 0.7 Å for Zr", "bare_work_function_eV": 3.33}, "film": {"formula": "Nb3B2", "space_group": "P4/mbm", "lattice_lengths_A": [6.195, 6.195, 3.289], "face": "(100)", "cells_in_the_ending": 1, "outer_planes_before_relaxing": "Nb, B at 0.7 Å, Nb at 1.1 Å, Nb at 2.0 Å", "on_the_relaxed_bare_face": "each element's outermost atom lies at a depth of 0.0 Å for Nb and 0.8 Å for B", "note": "The lattice lengths are the unstrained crystal's, and the bare levels the strained film's.", "bare_work_function_eV": 3.52}, "fit": "5 cells of Nb₃B₂(100) on 8 of ZrS(001), with [01-1] along [100], in 103.2 Å² and 196 atoms; the film is strained by +3.7% and −2.3% in the plane and +0.2% along its normal", "values": {"work_of_separation_J_per_m2": 2.58, "shortest_distance_across_A": 2.33, "contact_potential_eV": 0.19}, "standard_errors": {"work_of_separation_J_per_m2": 0.22, "contact_potential_eV": 0.25, "shortest_distance_across_A": 0.04}, "definitions": {"work_of_separation_J_per_m2": "The energy to part the interface into two relaxed slabs, with the film still strained.", "shortest_distance_across_A": "The shortest distance between an atom of the substrate and one of the film.", "contact_potential_eV": "The film's work function less the substrate's, on the bare faces that join.", "standard_errors": "Rough allowances for tied endings, a field in a slab, charge in r²SCAN's bands or a semimetal's gap on the k-mesh. They aren't statistical, and leave out the method's own error."}, "search": ["the learned potential PET-MAD, with D3's dispersion, relaxed 30 placings of 3 pairs of endings, and has a work of separation of 2.50 J/m² for this one", "ZrS ends, before relaxing and in one cell of its face, in S, Zr at 0.6 Å, Zr at 2.7 Å", "Nb₃B₂ ends, before relaxing and in one cell of its face, in Nb, B at 0.7 Å, Nb at 1.1 Å, Nb at 2.0 Å"], "other_endings": ["in the same DFT with Nb₃B₂ ending in Nb, B at 0.5 Å, Nb at 1.1 Å, B at 1.8 Å, which ranks 0.14 J/m² behind: contact potential +0.69 eV and work of separation 2.15 J/m², with a bare work function of 4.02 eV for Nb₃B₂ and B–Zr nearest across (its joined cell's furthest atom, of Zr, moved 1.79 Å; less sure, for a rearranged joined cell)", "in the same DFT with Nb₃B₂ ending in B, Nb at 0.5 Å, Nb at 1.3 Å, B at 1.8 Å, which ranks 0.79 J/m² behind: contact potential +1.21 eV and work of separation 1.78 J/m², with a bare work function of 4.54 eV for Nb₃B₂ and B–S nearest across (its joined cell's furthest atom, of Zr, moved 0.63 Å)", "another pair of endings ties with the first, in this ranking or in the potential's alone, so its values could have come first"], "bonding": "shortest distance across 2.33 Å (B–Zr, the film's atom first); contacts within 1.17 times their covalent radii and 0.7 Å of both atoms' shortest: B–Zr 7.8 per nm² at 2.33–2.69 Å, Nb–S 8.7 per nm² at 2.55–2.85 Å, Nb–Zr 10.7 per nm² at 2.72–3.18 Å", "structure": {"cell_A": [[7.184, 0.0, 0.0], [0.0, 14.368, 0.0], [0.0, 0.0, 43.2]], "symbols": "S Zr Zr S S Zr Zr S S Zr Zr S S Zr Zr S S Zr Zr S S Zr Zr S S Zr Zr S S Zr Zr S S Zr Zr S S Zr Zr S S Zr Zr S S Zr Zr S S Zr Zr S S Zr Zr S S Zr Zr S S Zr Zr S S Zr Zr S S Zr Zr S S Zr Zr S S Zr Zr S S Zr Zr S S Zr Zr S S Zr Zr S S Zr Zr S B Nb Nb B Nb B Nb Nb B Nb B Nb Nb B Nb B Nb Nb B Nb B Nb Nb B Nb B Nb Nb B Nb B Nb Nb B Nb B Nb Nb B Nb B Nb Nb B Nb B Nb Nb B Nb B Nb Nb B Nb B Nb Nb B Nb B Nb Nb B Nb B Nb Nb B Nb B Nb Nb B Nb B Nb Nb B Nb B Nb Nb B Nb B Nb Nb B Nb B Nb Nb B Nb B Nb Nb B Nb", "substrate_atoms": 96, "positions_from_the_learned_potential_A": [[1.79, 14.36, 7.57], [7.18, 1.79, 8.29], [1.8, 14.36, 10.23], [0.0, 1.79, 10.95], [1.8, 0.0, 13.26], [0.0, 1.8, 13.89], [1.8, 0.0, 15.95], [0.0, 1.8, 16.58], [1.86, 0.03, 18.9], [7.11, 1.78, 19.29], [1.03, 14.03, 23.19], [0.22, 1.83, 21.78], [1.79, 3.58, 7.57], [7.18, 5.38, 8.29], [1.8, 3.58, 10.23], [0.0, 5.38, 10.95], [1.8, 3.59, 13.26], [0.0, 5.39, 13.89], [1.8, 3.59, 15.95], [0.0, 5.39, 16.58], [1.83, 3.59, 18.81], [0.05, 5.44, 19.29], [2.04, 3.68, 22.83], [0.13, 5.24, 21.79], [1.79, 7.17, 7.57], [7.18, 8.97, 8.29], [1.8, 7.17, 10.23], [0.0, 8.97, 10.95], [1.8, 7.18, 13.26], [0.0, 8.98, 13.89], [1.8, 7.18, 15.95], [0.0, 8.98, 16.58], [1.93, 7.25, 19.03], [0.08, 8.98, 19.29], [1.76, 7.15, 21.73], [6.86, 8.93, 21.78], [1.79, 10.77, 7.57], [7.18, 12.56, 8.29], [1.8, 10.77, 10.23], [0.0, 12.56, 10.95], [1.8, 10.78, 13.26], [0.0, 12.57, 13.89], [1.8, 10.78, 15.95], [0.0, 12.57, 16.58], [1.92, 10.73, 18.87], [0.05, 12.55, 19.16], [1.46, 10.75, 21.47], [6.86, 12.47, 21.61], [5.38, 14.36, 7.57], [3.59, 1.79, 8.29], [5.39, 14.36, 10.23], [3.59, 1.79, 10.95], [5.39, 0.0, 13.26], [3.59, 1.8, 13.89], [5.39, 0.0, 15.95], [3.59, 1.8, 16.58], [5.32, 14.35, 18.92], [3.66, 1.85, 19.6], [5.43, 0.15, 21.61], [3.58, 1.75, 22.24], [5.38, 3.58, 7.57], [3.59, 5.38, 8.29], [5.39, 3.58, 10.23], [3.59, 5.38, 10.95], [5.39, 3.59, 13.26], [3.59, 5.39, 13.89], [5.39, 3.59, 15.95], [3.59, 5.39, 16.58], [5.38, 3.63, 18.86], [3.6, 5.38, 19.54], [5.43, 3.58, 21.51], [3.77, 5.52, 22.08], [5.38, 7.17, 7.57], [3.59, 8.97, 8.29], [5.39, 7.17, 10.23], [3.59, 8.97, 10.95], [5.39, 7.18, 13.26], [3.59, 8.98, 13.89], [5.39, 7.18, 15.95], [3.59, 8.98, 16.58], [5.34, 7.23, 18.93], [3.6, 9.06, 19.9], [5.09, 7.65, 23.15], [3.14, 9.29, 22.73], [5.38, 10.77, 7.57], [3.59, 12.56, 8.29], [5.39, 10.77, 10.23], [3.59, 12.56, 10.95], [5.39, 10.78, 13.26], [3.59, 12.57, 13.89], [5.39, 10.78, 15.95], [3.59, 12.57, 16.58], [5.33, 10.75, 18.86], [3.57, 12.54, 19.57], [5.41, 10.87, 23.0], [3.3, 12.73, 22.12], [4.59, 10.2, 35.63], [6.78, 10.9, 35.42], [3.99, 12.29, 34.68], [0.21, 8.8, 34.15], [5.16, 9.91, 33.45], [2.88, 11.05, 32.9], [0.57, 10.42, 32.38], [4.84, 11.87, 31.54], [5.76, 9.61, 31.05], [2.29, 11.35, 30.42], [4.57, 10.2, 29.76], [6.91, 10.83, 29.3], [4.04, 12.27, 28.44], [0.27, 8.77, 27.95], [5.17, 9.88, 27.33], [2.89, 11.03, 26.66], [0.56, 10.42, 26.17], [4.89, 11.87, 25.54], [5.81, 9.5, 24.97], [2.4, 11.39, 24.16], [6.03, 13.07, 35.63], [1.04, 13.77, 35.42], [5.43, 0.8, 34.68], [1.65, 11.67, 34.15], [6.6, 12.79, 33.45], [4.32, 13.93, 32.9], [2.0, 13.29, 32.38], [6.28, 0.38, 31.54], [0.02, 12.49, 31.05], [3.73, 14.22, 30.42], [6.01, 13.08, 29.76], [1.16, 13.71, 29.31], [5.46, 0.78, 28.45], [1.7, 11.63, 27.97], [6.62, 12.8, 27.34], [4.33, 13.94, 26.68], [2.03, 13.3, 26.25], [6.29, 0.34, 25.4], [0.16, 12.5, 25.0], [3.75, 14.21, 24.16], [0.28, 1.58, 35.63], [2.47, 2.27, 35.42], [6.87, 3.67, 34.68], [3.09, 0.18, 34.15], [0.85, 1.29, 33.45], [5.76, 2.43, 32.9], [3.44, 1.79, 32.38], [0.53, 3.25, 31.54], [1.45, 0.99, 31.05], [5.16, 2.73, 30.42], [0.26, 1.58, 29.76], [2.59, 2.22, 29.31], [6.9, 3.66, 28.44], [3.14, 0.15, 28.01], [0.84, 1.29, 27.35], [5.77, 2.42, 26.67], [3.44, 1.8, 26.26], [0.52, 3.23, 25.41], [1.51, 0.95, 25.11], [4.95, 2.65, 24.21], [1.72, 4.45, 35.63], [3.91, 5.15, 35.42], [1.12, 6.55, 34.68], [4.52, 3.05, 34.15], [2.28, 4.17, 33.45], [0.01, 5.31, 32.9], [4.88, 4.67, 32.38], [1.97, 6.12, 31.54], [2.89, 3.87, 31.05], [6.6, 5.6, 30.42], [1.7, 4.46, 29.76], [4.04, 5.09, 29.31], [1.15, 6.53, 28.43], [4.57, 3.02, 28.0], [2.28, 4.18, 27.32], [0.05, 5.29, 26.63], [4.89, 4.64, 26.25], [2.01, 6.11, 25.3], [2.95, 3.83, 25.04], [6.62, 5.41, 24.15], [3.16, 7.32, 35.63], [5.35, 8.02, 35.42], [2.56, 9.42, 34.68], [5.96, 5.92, 34.15], [3.72, 7.04, 33.45], [1.45, 8.18, 32.9], [6.31, 7.54, 32.38], [3.4, 9.0, 31.54], [4.33, 6.74, 31.05], [0.85, 8.48, 30.42], [3.13, 7.33, 29.76], [5.48, 7.96, 29.3], [2.59, 9.39, 28.43], [6.02, 5.9, 27.98], [3.72, 7.03, 27.33], [1.48, 8.16, 26.6], [6.35, 7.52, 26.19], [3.45, 9.0, 25.37], [4.43, 6.67, 25.15], [0.81, 8.66, 24.06]], "relaxed_positions_A": [[1.79, 14.36, 7.57], [7.18, 1.79, 8.29], [1.8, 14.36, 10.23], [0.0, 1.79, 10.95], [1.8, 0.0, 13.26], [0.0, 1.8, 13.89], [1.8, 0.0, 15.95], [0.0, 1.8, 16.58], [1.83, 0.07, 18.84], [7.05, 1.8, 19.27], [0.88, 13.91, 23.31], [0.18, 1.56, 21.73], [1.79, 3.58, 7.57], [7.18, 5.38, 8.29], [1.8, 3.58, 10.23], [0.0, 5.38, 10.95], [1.8, 3.59, 13.26], [0.0, 5.39, 13.89], [1.8, 3.59, 15.95], [0.0, 5.39, 16.58], [1.85, 3.61, 18.86], [0.06, 5.38, 19.46], [1.7, 2.85, 23.4], [0.46, 5.09, 22.0], [1.79, 7.17, 7.57], [7.18, 8.97, 8.29], [1.8, 7.17, 10.23], [0.0, 8.97, 10.95], [1.8, 7.18, 13.26], [0.0, 8.98, 13.89], [1.8, 7.18, 15.95], [0.0, 8.98, 16.58], [1.87, 7.12, 19.01], [0.12, 8.94, 19.34], [1.89, 7.21, 21.68], [6.84, 8.89, 21.84], [1.79, 10.77, 7.57], [7.18, 12.56, 8.29], [1.8, 10.77, 10.23], [0.0, 12.56, 10.95], [1.8, 10.78, 13.26], [0.0, 12.57, 13.89], [1.8, 10.78, 15.95], [0.0, 12.57, 16.58], [1.81, 10.79, 18.83], [0.02, 12.61, 19.14], [1.53, 10.71, 21.47], [6.85, 12.44, 21.53], [5.38, 14.36, 7.57], [3.59, 1.79, 8.29], [5.39, 14.36, 10.23], [3.59, 1.79, 10.95], [5.39, 0.0, 13.26], [3.59, 1.8, 13.89], [5.39, 0.0, 15.95], [3.59, 1.8, 16.58], [5.28, 14.34, 18.88], [3.7, 1.86, 19.54], [5.27, 0.04, 21.54], [3.7, 1.94, 22.18], [5.38, 3.58, 7.57], [3.59, 5.38, 8.29], [5.39, 3.58, 10.23], [3.59, 5.38, 10.95], [5.39, 3.59, 13.26], [3.59, 5.39, 13.89], [5.39, 3.59, 15.95], [3.59, 5.39, 16.58], [5.37, 3.68, 18.9], [3.69, 5.45, 19.63], [5.68, 3.59, 21.53], [3.99, 5.61, 22.12], [5.38, 7.17, 7.57], [3.59, 8.97, 8.29], [5.39, 7.17, 10.23], [3.59, 8.97, 10.95], [5.39, 7.18, 13.26], [3.59, 8.98, 13.89], [5.39, 7.18, 15.95], [3.59, 8.98, 16.58], [5.41, 7.2, 18.83], [3.51, 9.0, 19.45], [4.97, 7.78, 23.32], [2.89, 9.22, 23.06], [5.38, 10.77, 7.57], [3.59, 12.56, 8.29], [5.39, 10.77, 10.23], [3.59, 12.56, 10.95], [5.39, 10.78, 13.26], [3.59, 12.57, 13.89], [5.39, 10.78, 15.95], [3.59, 12.57, 16.58], [5.35, 10.77, 18.85], [3.5, 12.57, 19.58], [6.35, 11.05, 23.49], [3.09, 12.86, 22.18], [4.45, 10.25, 35.83], [6.64, 10.95, 35.62], [3.85, 12.35, 34.88], [0.07, 8.85, 34.34], [5.01, 9.97, 33.65], [2.74, 11.11, 33.1], [0.42, 10.47, 32.58], [4.7, 11.92, 31.73], [5.62, 9.67, 31.25], [2.15, 11.41, 30.62], [4.43, 10.26, 29.96], [6.77, 10.89, 29.5], [3.89, 12.33, 28.64], [0.12, 8.82, 28.15], [5.03, 9.96, 27.53], [2.77, 11.09, 26.84], [0.46, 10.45, 26.4], [4.76, 11.92, 25.68], [5.71, 9.55, 25.22], [2.27, 11.44, 24.32], [5.89, 13.12, 35.83], [0.89, 13.82, 35.62], [5.29, 0.85, 34.88], [1.5, 11.72, 34.34], [6.45, 12.84, 33.65], [4.18, 13.98, 33.1], [1.86, 13.34, 32.58], [6.13, 0.43, 31.73], [-0.13, 12.54, 31.25], [3.58, 14.28, 30.62], [5.86, 13.13, 29.96], [1.02, 13.77, 29.5], [5.32, 0.84, 28.65], [1.56, 11.7, 28.16], [6.46, 12.85, 27.51], [4.2, 14.0, 26.83], [1.9, 13.35, 26.39], [6.15, 0.41, 25.53], [0.04, 12.49, 25.18], [3.63, 14.35, 24.25], [0.14, 1.63, 35.83], [2.33, 2.33, 35.62], [6.72, 3.73, 34.88], [2.94, 0.23, 34.34], [0.7, 1.35, 33.65], [5.61, 2.49, 33.1], [3.3, 1.85, 32.58], [0.39, 3.3, 31.73], [1.31, 1.05, 31.25], [5.02, 2.78, 30.62], [0.12, 1.64, 29.96], [2.45, 2.27, 29.5], [6.76, 3.71, 28.65], [2.99, 0.21, 28.17], [0.69, 1.34, 27.53], [5.6, 2.45, 26.85], [3.28, 1.86, 26.41], [0.32, 3.31, 25.7], [1.37, 1.06, 25.15], [4.77, 2.82, 24.34], [1.58, 4.5, 35.83], [3.77, 5.2, 35.62], [0.98, 6.6, 34.88], [4.38, 3.1, 34.34], [2.14, 4.22, 33.65], [-0.14, 5.36, 33.1], [4.73, 4.72, 32.58], [1.82, 6.18, 31.73], [2.75, 3.92, 31.25], [6.46, 5.66, 30.62], [1.55, 4.51, 29.96], [3.89, 5.14, 29.5], [1.02, 6.59, 28.63], [4.41, 3.08, 28.18], [2.13, 4.25, 27.54], [-0.1, 5.37, 26.83], [4.75, 4.69, 26.44], [1.83, 6.16, 25.52], [2.81, 3.88, 25.26], [6.49, 5.49, 24.28], [3.01, 7.38, 35.83], [5.2, 8.08, 35.62], [2.41, 9.48, 34.88], [5.82, 5.98, 34.34], [3.58, 7.1, 33.65], [1.3, 8.23, 33.1], [6.17, 7.6, 32.58], [3.26, 9.05, 31.73], [4.18, 6.8, 31.25], [0.71, 8.53, 30.62], [2.99, 7.39, 29.96], [5.33, 8.01, 29.5], [2.45, 9.45, 28.63], [5.86, 5.96, 28.17], [3.56, 7.08, 27.52], [1.35, 8.2, 26.78], [6.2, 7.56, 26.4], [3.31, 9.04, 25.56], [4.32, 6.71, 25.29], [0.68, 8.6, 24.26]], "largest_force_eV_per_A": 0.075}, "notes_on_the_results": {"warnings": ["The joined cell has rearranged, moving an atom of Zr in ZrS by 2.3 Å, and another search could end elsewhere.", "The crystals have begun to react or mix, and the values include that. These atoms have lost at least half of their shortest bonds to their own crystal, and are bonded to the other: 1 Zr of ZrS (from S to B)."]}, "run_times": ["structure search with the learned potential PET-MAD and D3 (196 atoms): 399 s on 16 vCPUs (AMD EPYC).", "r²SCAN+rVV10 relaxation of a slab in our DFT code, 7 runs (96 to 196 atoms): 103 to 1,464 s each on 16 vCPUs (Intel Xeon).", "r²SCAN+rVV10 single point of a slab in our DFT code, 3 runs (196 atoms): 133 to 264 s each on 60 vCPUs (AMD EPYC).", "r²SCAN+rVV10 single point of a slab in our DFT code, 4 runs (96 to 100 atoms): 72 to 151 s each on 16 vCPUs (Intel Xeon)."]}